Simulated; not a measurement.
{"formula": "CrGeVO6", "space_group": "P4_2nm", "property": "band gap", "method": {"name": "HSE06, without phonons or spin–orbit coupling", "program": "dft", "known_error": "In our tests on 44 magnetic insulators of 3d metals, HSE06 missed the measured gap, mostly an edge of absorption, by 0.7 eV on average, and was usually too wide."}, "notes": ["Whether the gap is direct is judged in the zone of the magnetic cell, which is twice as large as the crystal's primitive cell and folds its bands.", "The remaining notes are on the crystal's structure and ground state.", "r²SCAN+U can choose the wrong magnetic order, or give one to a crystal that really has none."], "structure": {"cell": {"a": 4.488, "c": 8.626}, "sites": [["Cr", "2a", 0, 0, 0], ["Ge", "2a", 0, 0, 0.3323], ["V", "2a", 0, 0, 0.672], ["O", "4c", 0.1883, 0.1883, 0.4992], ["O", "4c", 0.1975, 0.1975, 0.1714], ["O", "4c", 0.1994, 0.1994, 0.8222]], "relaxed_in": "r²SCAN+U (U = 1 eV on Cr and 1 eV on V)", "starting_structure": "a calculated one from the Alexandria database"}, "values": {"band_gap_eV": 2.05, "gap_type": "direct", "least_direct_gap_eV": 2.05, "sizes_of_the_largest_moments_within_atomic_spheres_μB": {"Cr": 2.38}}, "ground_state": {"method": "r²SCAN+U", "program": "dft", "energy_above_hull_meV_per_atom": 58, "band_gap_eV": 0.96, "magnetic_order": "antiferromagnetic"}, "run_times": {"this_property": ["HSE06 single point with band energies (36 atoms, 32 k-points, bands at 2 k-points, spin-polarised): 86 s on 16 vCPUs (AMD EPYC)."]}}